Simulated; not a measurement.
{"formula": "SrVSeO6", "space_group": "P-31c", "property": "relaxed structure and formation energy", "method": {"name": "r²SCAN", "program": "dft", "known_error": "On oxides and halides in our tests, it missed measured formation enthalpies by 0.07 eV per atom and volumes by 1% on average. Its competing phases and elements may have used any of our builds. Put on one zero, their energies agreed within 0.13 meV per atom in nine of ten, but about one magnetic run in fifty ended in another state."}, "notes": ["A learned potential took the relaxation's first steps, and DFT finished it. No distortion of lower symmetry was looked for, except any that an order of spins or orbitals brings, so the crystal may be unstable against one.", "The hull is built from a list of measured and predicted phases of these elements, in the same method. Most of those were relaxed by a learned potential and then loosely by DFT, which in a few left the potential's cell as it was.", "In our tests the cohesive energies of 22 transition metals missed by 0.4 eV per atom on average, and a compound carries its elements' errors in proportion.", "Our list of phases has no other structure of this formula, so none was compared.", "Its gap is called direct or indirect in the zone of the magnetic cell, which is twice as large as the crystal's primitive cell and folds its bands.", "r²SCAN can choose the wrong magnetic order, or give one to a crystal that really has none."], "caution": "Some of these results are doubtful; see the notes after them.", "values": {"formation_energy_eV_per_atom": -2.013, "energy_above_hull_meV_per_atom": 147, "cohesive_energy_eV_per_atom": 4.91, "band_gap_eV": 0.9, "gap_is_direct": false, "least_direct_gap_eV": 0.95, "density_g_per_cm3": 4.52, "volume_Å3_per_atom": 12.81, "magnetic_order": "antiferromagnetic", "kind_of_order_is_decided_in_this_method": true, "net_moment_μB_per_formula_unit": 0.0, "dimensions_of_bonding": 3, "is_polar": false, "nearest_neighbours_Å": {"Se–O": 1.81, "V–O": 1.91, "Sr–O": 2.54}, "neighbours": {"Sr": "6 O at 2.54 Å [SrO₆ octahedron, angles 84 to 96°]", "V": "6 O at 1.91 Å [VO₆ octahedron, angles 76 to 101°]", "Se": "6 O at 1.81 Å [SeO₆ octahedron, angles 81 to 101°]", "O": "1 Se at 1.81 Å, 1 V at 1.91 Å (Se–O–V 101°) and 1 Sr at 2.54 Å"}, "shortest_distances_of_other_pairs_Å": {"Sr–V": 3.93}, "lowest_mixture_of_other_formulas": [{"formula": "Sr2V2O4(SeO3)3", "space_group": "P2_1/c", "share_of_atoms": 0.37, "formation_energy_eV_per_atom": -2.024, "structure_is_from": "the Materials Project"}, {"formula": "SrSeO4", "space_group": "P2_1/c", "share_of_atoms": 0.333, "formation_energy_eV_per_atom": -1.856, "structure_is_from": "the Materials Project"}, {"formula": "SrV2O6", "space_group": "Pnma", "share_of_atoms": 0.167, "formation_energy_eV_per_atom": -2.821, "structure_is_from": "the Materials Project"}, {"formula": "V2O5", "space_group": "P4/n", "share_of_atoms": 0.13, "formation_energy_eV_per_atom": -2.478, "structure_is_from": "our own calculations"}], "energy_above_that_mixture_meV_per_atom": 147}, "structure": {"cell": {"a": 4.994, "c": 10.672}, "sites": [["Sr", "2b", 0, 0, 0], ["V", "2c", "1/3", "2/3", 0.25], ["Se", "2d", "2/3", "1/3", 0.25], ["O", "12i", 0.0154, 0.3994, 0.6518]], "relaxed_in": "r²SCAN", "before_relaxation": {"source": "a calculated one from the Alexandria database", "space_group": "P-31c", "cell": {"a": 5.074, "c": 10.775}, "sites": [["Sr", "2b", 0, 0, 0], ["V", "2c", "1/3", "2/3", 0.25], ["Se", "2d", "2/3", "1/3", 0.25], ["O", "12i", 0.0174, 0.3983, 0.6514]]}}, "notes_on_the_results": {"notes": ["Through its 6 O, Sr shares corners with 6 V and 6 Se. Through its 6 O, V shares edges with 3 Se, and corners with 6 Sr. Through its 6 O, Se shares edges with 3 V, and corners with 6 Sr.", "The formation energy is relative to fcc Sr (ferromagnetic in r²SCAN, unlike the real metal; the moments lower that metal by about 8 meV per Sr atom), bcc V, trigonal Se and O₂ molecules.", "The V₂O₅ in the mixture lies 12 meV per atom below a measured form, which is in space group Pmmn (COD 2020756).", "Without a U, the gap in r²SCAN of a compound with moments on an open d shell can be several times too narrow."]}, "run_times": {"relaxation_and_ground_state": ["The learned potential PET-OMat, first guess at the structure, which DFT may not use (18 atoms): 10 s on 4 vCPUs (AMD EPYC).", "r²SCAN single point, 5 runs (18 atoms): from 10 s (108 k-points, light settings) to 24 s (108 k-points, spin-polarised, light settings) on 4 vCPUs (AMD EPYC), summing to 71 s.", "r²SCAN single point, 6 runs (spin-polarised): from 7 s (18 atoms, 256 k-points) to 31 s (36 atoms, 128 k-points) on 16 vCPUs (AMD EPYC), summing to 94 s.", "r²SCAN relaxation, 4 runs: from 8 s (18 atoms, 256 k-points, 2 steps) to 27 s (36 atoms, 54 k-points, spin-polarised, 5 steps) on 16 vCPUs (AMD EPYC), summing to 57 s.", "r²SCAN single point with band energies, 2 runs (36 atoms, 128 k-points, spin-polarised): 52 s (bands at 25 k-points) and 78 s (bands at 98 k-points) on 16 vCPUs (AMD EPYC).", "Together these used 80 vCPU-minutes."]}}